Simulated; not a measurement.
{"formula": "Yb", "space_group": "Im-3m", "property": "Bader charges", "method": {"name": "r²SCAN, with Bader's analysis of the density", "program": "our DFT code", "known_error": "In our tests on over 100 crystals, our DFT code's and VASP's mean charges of an element differed by 0.01 e in the median, and by about 0.3 e at most, in perchlorates, where our DFT code's match a calculation with all the electrons."}, "notes": ["A Bader charge is not an oxidation state: in a salt it's usually smaller, and in an alloy it also counts how the atoms share the space.", "Our own script averages the atoms' charges, and gives any maximum of the density on a bond between two like atoms of a non-metal or metalloid to those atoms.", "Electrons between the atoms, as in an electride, count as an atom's unless the density has a maximum there.", "The values leave out spin–orbit coupling.", "The remaining notes are on the crystal's structure and ground state.", "r²SCAN binds trivalent Yb too weakly, by about 0.6 eV for each Yb atom beyond its usual error, and divalent YbCl₂ by 0.4, in our tests against measurement. It also puts Yb's filled 4f levels too high, which narrows the gap of a compound of divalent Yb or closes it."], "caution": "The crystal's structure or ground state is in some doubt; see the notes after the results.", "structure": {"cell": {"a": 4.071}, "sites": [["Yb", "2a", 0, 0, 0]], "relaxed_in": "r²SCAN", "starting_structure": "a calculated one from the Materials Project"}, "values": {"mean_charges_e": {"Yb": 0.0}, "mean_basin_volumes_Å3": {"Yb": 33.7}}, "ground_state": {"method": "r²SCAN", "program": "our DFT code", "energy_above_hull_meV_per_atom": 0, "magnetic_order": "none"}, "notes_on_the_results": {"notes": ["The remaining notes are on the crystal's structure and ground state.", "Spin–orbit coupling takes the ground state's density of states at the Fermi level from 0.96 to 5.89 per eV per atom. So large a change may come from a sharp peak, and is then unreliable."]}, "run_times": {"this_property": ["Our DFT code, r²SCAN single point with Bader charges (1 atom, 19×19×19 k-mesh): 6 s on 4 vCPUs (AMD EPYC)."]}}